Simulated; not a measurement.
{"material": "amorphous Ge₂₉Si₁₀S₄₀.₃Se₂₀.₇", "family": "chalcogenide glasses", "design": {"Ge": 29, "As": 0, "Sb": 0, "Si": 10, "Ga": 0, "chalcogens": {"S": 66, "Se": 34}}, "nominal_atomic_percent": {"Ge": 29, "Si": 10, "S": 40.26, "Se": 20.74}, "method": "A learned potential (a NEP fitted to r²SCAN-D3) cooled 16 melts of about 400 atoms from 1400 K at 0.5 K/ps in LAMMPS. The melts were cooled under 0.1 GPa, which was then released. The densities and neighbours are the potential's, at 300 K, over the 16 that stayed amorphous. The mean coordination counts an atom's neighbours, which lie within 1.18 times the sum of the covalent radii. The neighbours are counted in the same way. The rest are means over small cells, which the potential quenched faster. r²SCAN-D3 in the DFT code relaxed the atoms without spin, in a cell whose volume the potential had set, and HSE06 was run on the result. A gap lies between a cell's highest filled and lowest empty levels at Γ. The gap without tail states leaves about four orbitals per hundred atoms out of each band. The formation energy is from the elements' crystals, with no correction. The quench is many orders of magnitude faster than any real melt's, and the glass has no hydrogen or pores, so a deposited film may be denser or lighter. This composition may crystallise or unmix when it is really melted. In tests r²SCAN-D3 lowered the potential's resting cells by 20 to 75 meV/atom, so the potential's structures are approximate.", "check_against_measurements": {"summary": "This method's density was compared with 44 bulk chalcogenide glasses. It was 5% low on average and 12% low at worst, and a change between any two was off by 4.4% (root mean square). Between like glasses of one series it did no better than keeping the volume of an atom constant. The error follows the composition, for a reason that is unchecked. Ge–As–Se glasses with at most 25% Ge and at least 60% Se were 6 to 10% too light and GeS₂ 12%, while selenides with 33 to 40% Ge were within 2%, glasses with Ga within about 3%, and tellurides 0 to 5% too light. The number density is the same quantity over the known mean mass, so it has the same errors. No deposited film was compared, and nor was any gap, formation energy or coordination number.", "properties": {"density": {"bar": "met", "least_change_taken_as_resolved": "13%"}, "number density": {"bar": "met", "least_change_taken_as_resolved": "13%"}}}, "density_g_per_cm3": {"mean": 3.2, "standard_error": 0.012}, "atoms_per_nm3": {"mean": 36.251, "standard_error": 0.134}, "mean_coordination": {"mean": 2.747, "standard_error": 0.004}, "formation_energy_ev_per_atom": {"mean": -0.332, "standard_error": 0.005}, "r2scan_gap_ev": {"mean": 1.343, "standard_error": 0.12}, "r2scan_gap_without_tail_states_ev": {"mean": 2.012, "standard_error": 0.059}, "hse06_gap_ev": {"mean": 1.822, "standard_error": 0.142}, "hse06_gap_without_tail_states_ev": {"mean": 2.57, "standard_error": 0.059}, "each_glass_density_g_per_cm3": [3.302, 3.271, 3.246, 3.178, 3.193, 3.218, 3.182, 3.164, 3.2, 3.173, 3.24, 3.209, 3.178, 3.154, 3.186, 3.105], "neighbours": {"Ge": {"Ge": {"number": 0.419, "distance_angstrom": 2.563}, "Si": {"number": 0.003, "distance_angstrom": 2.639}, "S": {"number": 1.818, "distance_angstrom": 2.313}, "Se": {"number": 1.323, "distance_angstrom": 2.453}}, "Si": {"Ge": {"number": 0.008, "distance_angstrom": 2.639}, "Si": {"number": 0.031, "distance_angstrom": 2.588}, "S": {"number": 3.227, "distance_angstrom": 2.135}, "Se": {"number": 0.772, "distance_angstrom": 2.294}}, "S": {"Ge": {"number": 1.309, "distance_angstrom": 2.313}, "Si": {"number": 0.801, "distance_angstrom": 2.135}}, "Se": {"Ge": {"number": 1.849, "distance_angstrom": 2.453}, "Si": {"number": 0.372, "distance_angstrom": 2.294}}}, "small_cells": {"asked": 6, "relaxed": 6, "with_hse06": 6, "whose_relaxation_ended_early": 0, "with_crystalline_order": 0}, "run_times": ["a learned potential's quench at 0.5 K/ps in LAMMPS, 4 melts to a run, 4 runs (400 atoms): 6,481 to 8,647 s each on 4 vCPUs (AMD EPYC).", "a learned potential's quench of 6 small cells in LAMMPS (80 atoms): 284 s on 4 vCPUs (AMD EPYC).", "r²SCAN-D3 relaxation, 6 runs (79 to 82 atoms): 70 to 282 s each on 16 vCPUs (AMD EPYC).", "r²SCAN-D3 single point, 6 runs (79 to 82 atoms): 8 to 25 s each on 16 vCPUs (AMD EPYC, Intel Xeon).", "HSE06 single point, 6 runs (79 to 82 atoms): 19 to 33 s each on 16 vCPUs (AMD EPYC)."]}